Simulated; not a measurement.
{"formula": "BaCuScTe2Se", "space_group": "Cmcm", "property": "lattice thermal conductivity", "of": {"temperature_K": 600}, "method": {"name": "the phonons' Boltzmann equation with three-phonon, four-phonon and isotope scattering, and wave-like tunnelling between branches, on forces from r²SCAN+rVV10", "program": "The DFT code, phono3py 4.13 and FourPhonon 1.3, with our own scripts for the force constants", "known_error": "In our test of r²SCAN near 300 K on 7 crystals with such strongly damped phonons, it was typically a factor of 1.4 from the measured value, and mostly too low."}, "notes": ["The crystal is taken as perfectly ordered, and any mixing of its elements on one kind of site, as in a solid solution, would usually lower the conductivity, and greatly if their masses differ widely.", "The conductivity is a mean over directions, for the perfect lattice as it is at 0 K, whether or not that survives to this temperature.", "The force constants were fitted to the forces in 118 randomly displaced supercells, with Born charges found by perturbation theory with r²SCAN.", "The strongest bonds set the cubic forces' share, which says little of a loosely held atom.", "The carriers' medians are weighted by the heat that each mode carries, and that of the free path needn't be the product of the other two. These medians follow whichever modes still carry the heat, so more scattering can raise them.", "Branches are counted from the lowest at each wavevector.", "The phonons' mesh has 750 wavevectors, and a listed mode's share of the heat is that of all its equivalent wavevectors together. The modes nearest Γ also stand for the longer waves that the mesh misses, so their shares, and those of the lowest frequencies, depend on the mesh. The four-phonon rates are sampled at random, so the lifetime and share of a mode that is scattered mostly that way can be far off.", "Tunnelling between branches is in the conductivity, and is left out of the shares of the heat and of the medians.", "Wavevectors q are in the reciprocal axes of the conventional cell.", "The values leave out spin–orbit coupling.", "The remaining notes are on the crystal's structure and ground state.", "r²SCAN+rVV10 puts Cu's and Ag's filled d levels too high, so such a compound's gap is typically 0.6 to 1.1 eV too narrow, and can close.", "With spin–orbit coupling a gap in r²SCAN+rVV10 is usually too narrow, so it needn't be nearer the real one than the gap without."], "caution": "Some of these results are doubtful; see the notes after them.", "values": {"conductivity_W_per_m_K": 1.2, "conductivity_by_axis_W_per_m_K": {"a": 1.6, "b": 0.91, "c": 1.3}, "isotopically_pure_conductivity_W_per_m_K": 1.2, "conductivity_in_100_nm_grains_W_per_m_K": 1.1, "conductivity_by_axis_within_one_100_nm_grain_W_per_m_K": {"a": 1.3, "b": 0.73, "c": 1.1}, "frequency_below_which_heat_is_carried_in_100_nm_grains_cm-1": {"50%": 44, "90%": 126}, "percent_of_heat_by_the_lowest_three_branches_in_100_nm_grains": 60, "lattice_thermal_diffusivity_mm2_per_s": 0.82, "isochoric_heat_capacity_MJ_per_m3_K": 1.52, "heat_carriers": {"median_free_path_nm": 13, "median_speed_km_per_s": 2.0, "median_lifetime_ps": 6.4, "percent_of_heat_capacity_that_carries_half_the_heat": 1.3}, "frequency_below_which_heat_is_carried_cm-1": {"50%": 40, "90%": 108}, "percent_of_heat_by_frequency_cm-1": {"0 to 20": 15, "20 to 40": 35, "40 to 60": 24, "60 to 80": 9, "80 to 100": 5, "100 to 120": 4, "120 to 140": 3, "140 to 160": 1, "160 to 180": 1, "over 180": 4}, "percent_of_heat_by_branch": {"1": 25, "2": 19, "3": 23, "4": 4, "5": 5, "6": 1, "7 to 36": 24}, "modes_that_carry_the_most_heat": [{"branch": 3, "at": "q = (0, 1/5, 0)", "equivalent_wavevectors": 2, "frequency_cm-1": 16, "speed_km_per_s": 3.5, "lifetime_ps": 54, "percent_of_heat": 3.1}, {"branch": 3, "at": "q = (1/15, 0, 0)", "equivalent_wavevectors": 2, "frequency_cm-1": 21, "speed_km_per_s": 3.9, "lifetime_ps": 26, "percent_of_heat": 2.3}, {"branch": 3, "at": "q = (1/15, 1/5, 1/5)", "equivalent_wavevectors": 8, "frequency_cm-1": 36, "speed_km_per_s": 3.5, "lifetime_ps": 8.7, "percent_of_heat": 2.1}, {"branch": 1, "at": "q = (1/15, 1/5, 0)", "equivalent_wavevectors": 4, "frequency_cm-1": 14, "speed_km_per_s": 1.9, "lifetime_ps": 52, "percent_of_heat": 1.9}, {"branch": 3, "at": "q = (1/15, 0, 1/5)", "equivalent_wavevectors": 4, "frequency_cm-1": 31, "speed_km_per_s": 3.6, "lifetime_ps": 12, "percent_of_heat": 1.8}, {"branch": 3, "at": "q = (1/15, 1/5, 0)", "equivalent_wavevectors": 4, "frequency_cm-1": 28, "speed_km_per_s": 3.9, "lifetime_ps": 12, "percent_of_heat": 1.8}, {"branch": 3, "at": "q = (0, 1/5, 1/5)", "equivalent_wavevectors": 4, "frequency_cm-1": 31, "speed_km_per_s": 3.8, "lifetime_ps": 10, "percent_of_heat": 1.6}, {"branch": 1, "at": "q = (1/15, 1/5, 1/5)", "equivalent_wavevectors": 8, "frequency_cm-1": 19, "speed_km_per_s": 2.1, "lifetime_ps": 19, "percent_of_heat": 1.5}], "heat_capacity_weighted_anharmonic_linewidth_percent_of_frequency": 7.6, "that_linewidth_without_four_phonon_scattering_percent": 4.5, "cubic_forces_at_classical_thermal_displacements_percent_of_harmonic": 29, "four_phonon_percent_of_heat_carrying_phonons_scattering": 16, "tunnelling_percent_of_conductivity": 18}, "structure": {"cell": {"a": 4.225, "b": 14.522, "c": 10.556}, "sites": [["Ba", "4c", 0, 0.2656, 0.25], ["Cu", "4c", 0, 0.5277, 0.25], ["Sc", "4a", 0, 0, 0], ["Te", "8f", 0, 0.3652, 0.5535], ["Se", "4c", 0, 0.9393, 0.25]], "relaxed_in": "r²SCAN+rVV10", "starting_structure": "a calculated one from the Open Quantum Materials Database"}, "ground_state": {"method": "r²SCAN+rVV10", "program": "dft", "energy_above_hull_meV_per_atom": 4, "magnetic_order": "none"}, "notes_on_the_results": {"notes": ["The conductivity would be 19% higher without four-phonon scattering, and unchanged in the relaxation-time approximation.", "Our own correction for the longest sound waves, which phono3py's mesh samples poorly, gives 9% of the conductivity.", "The grains' walls are taken to scatter every phonon. The conductivity in grains includes 0.22 W/(m K) of tunnelling, which was calculated again with the walls' scattering added to the modes' widths. The values by axis within one grain include tunnelling.", "Tunnelling isn't calculated again for the mean values without four-phonon scattering and with one isotope of each element, but is held at 0.22 W/(m K).", "By the fitted force constants, the lowest optical mode at Γ is 51 cm⁻¹, moving the atoms mostly along a, with 42% of its kinetic energy on Cu, 31% on Ba and 24% on Se; and the lowest mode of the waves that double the cell, at q = (0, 0, 1/2), is 32 cm⁻¹, moving the atoms mostly along a, with 43% of its kinetic energy on Te, 25% on Ba, 13% on Se and 13% on Cu. Under 40 cm⁻¹ the fit can be off by tens of cm⁻¹, and can hide a weak instability. A mode can be low because its atoms are heavy, so these shares needn't show which atom is held most loosely.", "At 600 K its phonons are strongly damped. Heat then also shifts their frequencies, which is left out, and can change the value by a third or more.", "A separate calculation of its harmonic spectrum, by frozen waves, found no imaginary mode at its own wavevectors."]}, "run_times": {"this_property": ["Drawing of randomly displaced supercells: 1 s on 4 vCPUs (AMD EPYC).", "r²SCAN+rVV10 single point, 122 runs: from 11 s (36 atoms, 8 k-points) to 58 s (60 atoms, 18 k-points) on 16 vCPUs, summing to 43 min.", "r²SCAN DFPT permittivity and Born charges with their ground state (12 atoms, 96 k-points, 324-point k-mesh for the density and further k-points of its own for the field's response): 2.6 min on 16 vCPUs (AMD EPYC).", "phono3py and FourPhonon, phonon Boltzmann transport with three-phonon scattering and randomly sampled four-phonon processes, after a fit of force constants to given forces (12 atoms, 750 three-phonon q-points): 4.0 min on 16 vCPUs (AMD EPYC).", "Together these used 13 vCPU-hours."]}}